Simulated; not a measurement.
{"formula": "Sr6PN2I3", "space_group": "C2/m", "property": "electric field gradients and quadrupole couplings", "method": {"name": "r²SCAN+rVV10", "program": "dft", "known_error": "In our tests on 74 crystals, 83 quadrupole couplings of various elements lay typically 10% from the measured ones, and within 25% four times in five, though small ones can be far off."}, "notes": ["The gradients are for atoms at rest. Vzz is the tensor's principal value of largest size. A coupling is the size of eQVzz/h, for the isotope's tabulated quadrupole moment Q (Stone, IAEA, INDC(NDS)-0833, 2021). A site's number counts its element's sites in the structure's order.", "Spin–orbit coupling is left out, which can move the gradients at and beside I. In our tests it moved some heavy elements' by next to nothing, and Bi's in Bi₂Se₃ by over half.", "The remaining notes are on the crystal's structure and ground state.", "The gap in r²SCAN+rVV10 is typically 20 to 30% too narrow, by our tests."], "structure": {"cell": {"a": 7.193, "b": 12.456, "c": 8.121, "beta": 107.21}, "sites": [["Sr", "4i", 0.3048, 0, 0.8237], ["Sr", "8j", 0.2412, 0.1821, 0.178], ["P", "2a", 0, 0, 0], ["N", "4g", 0, 0.3332, 0], ["I", "2d", 0, 0.5, 0.5], ["I", "4h", 0, 0.1613, 0.5]], "relaxed_in": "r²SCAN+rVV10", "starting_structure": "a calculated one from the Alexandria database"}, "values": {"sites": {"Sr1": {"Vzz_1e21_V_per_m2": 3.76, "asymmetry": 0.7, "isotope": "87Sr", "quadrupole_coupling_size_MHz": 27.7, "highest_NQR_line_MHz": 4.43}, "Sr2": {"Vzz_1e21_V_per_m2": 3.69, "asymmetry": 0.69, "isotope": "87Sr", "quadrupole_coupling_size_MHz": 27.2, "highest_NQR_line_MHz": 4.36}, "P": {"Vzz_1e21_V_per_m2": 1.45, "asymmetry": 0.06}, "N": {"Vzz_1e21_V_per_m2": 0.99, "asymmetry": 0.07, "isotope": "14N", "quadrupole_coupling_size_MHz": 0.49, "highest_NQR_line_MHz": 0.377}, "I1": {"Vzz_1e21_V_per_m2": 12.6, "asymmetry": 0.64, "Vzz_axis": "at 35° to its shortest bond (to Sr)", "isotope": "127I", "quadrupole_coupling_size_MHz": 209, "highest_NQR_line_MHz": 58.8}, "I2": {"Vzz_1e21_V_per_m2": 12.5, "asymmetry": 0.28, "Vzz_axis": "at 40° to its shortest bond (to Sr)", "isotope": "127I", "quadrupole_coupling_size_MHz": 207, "highest_NQR_line_MHz": 61.2}}}, "ground_state": {"method": "r²SCAN+rVV10", "program": "dft", "energy_above_hull_meV_per_atom": 22, "magnetic_order": "none"}, "notes_on_the_results": {"notes": ["By Löwdin's projections, I1's p orbital along the axis of Vzz holds 1.71 electrons, and the two across it 1.79 each on average; I2's p orbital along the axis of Vzz holds 1.71 electrons, and the two across it 1.79 each on average. These counts move charge from anions to cations, so they compare only between sites with like neighbours, and to about 0.03 electron. In our tests an imbalance of under 0.2 electron followed the gradient poorly."]}, "run_times": {"this_property": ["r²SCAN+rVV10 single point with electric field gradients (12 atoms, 108 k-points): 8 s on 16 vCPUs (Intel Xeon).", "r²SCAN+rVV10 single point (12 atoms, 108 k-points): 24 s on 16 vCPUs (Intel Xeon).", "Together these used 8.5 vCPU-minutes."]}}